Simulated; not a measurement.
{"series": "Ions by the loss of CO from MCpH(CO), in the gas", "what_changes": "the central atom, M", "about": "These values are gathered from the members' own records, and the series may have further members that aren't given here. A pair of members is compared in the methods that have both. The methods disagree on it if two put it in opposite orders, each by more than any stated margin, and it's otherwise too close to tell if one is within that margin. Signs are counted likewise. A percentage is null where the mean size is within the margin. Agreement between methods doesn't show that they're right.", "quantities": [{"quantity": "the threshold at 0 K of dissociative ionisation, in eV", "methods_and_checks": ["A threshold is the least energy that an electron has to bring for the parts at rest, with no barrier or resonance calculated, and a negative one means that the step gives out energy. Single points in PySCF, in a triple-zeta basis with diffuse functions (quadruple zeta for CCSD(T)), on ωB97X-D3(BJ) structures, with a shared spin–orbit shift and, unless the value is vertical, zero-point energy. A member may never have been made. Each ion has the lowest form that any start reached. Other isomers weren't searched for, and may lie lower. The check that follows covers only the members that are marked as within it. On 16 measured thresholds of dissociative ionisation (of halomethanes, three hydrides and three carbonyls), ωB97M-V is off by a mean of 0.25 eV (2.1%), which passes the limit of 3% that was set beforehand, as do its trends."], "members": [{"member": "e⁻ + MoCpH(CO) → MoCpH⁺ + CO + 2 e⁻", "note": "CCSD(T) is unsure, since its triples move it by 0.63 eV for this value.", "ωB97M-V": 8.01, "PBE0-D3(BJ)": 8.2, "r²SCAN-D4": 8.34, "B2GP-PLYP-D3(BJ)": 8.38, "CCSD(T)": 8.26}, {"member": "e⁻ + FeCpH(CO) → FeCpH⁺ (rearranged) + CO + 2 e⁻", "note": "FeCpH⁺ has 1 stretched or broken Fe–H bond (2.54 Å) and 1 new C–H contact at a bonding distance (1.11 Å). So this value isn't comparable with an intact ion's. ωB97M-V is 0.62 eV from CCSD(T) for this value, so the main value is unsure. CCSD(T) is unsure, since its triples move it by 0.84 eV for this value.", "ωB97M-V": 8.33, "PBE0-D3(BJ)": 8.6, "r²SCAN-D4": 9.38, "B2GP-PLYP-D3(BJ)": 8.62, "CCSD(T)": 8.95}, {"member": "e⁻ + RuCpH(CO) → RuCpH⁺ + CO + 2 e⁻", "ωB97M-V": 9.07, "PBE0-D3(BJ)": 9.36, "r²SCAN-D4": 9.54, "B2GP-PLYP-D3(BJ)": 9.48, "CCSD(T)": 9.31}], "agreement": {"margin": 0.05, "all methods": {"on_each_member's_sign": {"agree": 3, "disagree": 0}, "on_each_pair's_order": {"agree": 3, "disagree": 0}}, "PBE0-D3(BJ) against ωB97M-V": {"on_each_member's_sign": {"agree": 3, "disagree": 0}, "on_each_pair's_order": {"agree": 3, "disagree": 0}, "mean_difference": 0.25, "mean_absolute_difference_as_percent_of_the_mean_size": 3.0, "mean_absolute_difference_in_changes_between_members_as_percent_of_their_mean_size": 9.4}, "r²SCAN-D4 against ωB97M-V": {"on_each_member's_sign": {"agree": 3, "disagree": 0}, "on_each_pair's_order": {"agree": 3, "disagree": 0}, "mean_difference": 0.617, "mean_absolute_difference_as_percent_of_the_mean_size": 7.3, "mean_absolute_difference_in_changes_between_members_as_percent_of_their_mean_size": 67.9}, "B2GP-PLYP-D3(BJ) against ωB97M-V": {"on_each_member's_sign": {"agree": 3, "disagree": 0}, "on_each_pair's_order": {"agree": 3, "disagree": 0}, "mean_difference": 0.357, "mean_absolute_difference_as_percent_of_the_mean_size": 4.2, "mean_absolute_difference_in_changes_between_members_as_percent_of_their_mean_size": 11.3}, "CCSD(T) against ωB97M-V": {"on_each_member's_sign": {"agree": 3, "disagree": 0}, "on_each_pair's_order": {"agree": 3, "disagree": 0}, "mean_difference": 0.37, "mean_absolute_difference_as_percent_of_the_mean_size": 4.4, "mean_absolute_difference_in_changes_between_members_as_percent_of_their_mean_size": 35.8}}}, {"quantity": "the threshold at 0 K of dissociative attachment, with the electron on what remains, in eV", "methods_and_checks": ["A threshold is the least energy that an electron has to bring for the parts at rest, with no barrier or resonance calculated, and a negative one means that the step gives out energy. Single points in PySCF, in a triple-zeta basis with diffuse functions (quadruple zeta for CCSD(T)), on ωB97X-D3(BJ) structures, with a shared spin–orbit shift and, unless the value is vertical, zero-point energy. A member may never have been made. Each ion has the lowest form that any start reached. Other isomers weren't searched for, and may lie lower. Thresholds of attachment aren't checked against measurements."], "members": [{"member": "e⁻ + MoCpH(CO) → MoCpH⁻ + CO", "note": "CCSD(T) is unsure, since its triples move it by 0.67 eV for this value.", "ωB97M-V": 0.83, "PBE0-D3(BJ)": 1.07, "r²SCAN-D4": 1.08, "B2GP-PLYP-D3(BJ)": 1.3, "CCSD(T)": 0.96}, {"member": "e⁻ + FeCpH(CO) → FeCpH⁻ + CO", "note": "ωB97M-V is 0.43 eV from CCSD(T) for this value, so the main value is unsure.", "ωB97M-V": -0.13, "PBE0-D3(BJ)": 0.26, "r²SCAN-D4": 0.75, "B2GP-PLYP-D3(BJ)": 0.18, "CCSD(T)": 0.3}, {"member": "e⁻ + RuCpH(CO) → RuCpH⁻ + CO", "note": "The quartet of RuCpH⁻ lies too close to its doublet to be sure of its spin. In the reference determinant of B2GP-PLYP-D3(BJ), RuCpH⁻ is a mixture of spins (⟨S²⟩ is 1.02, against 0.75 for a pure doublet), which makes B2GP-PLYP-D3(BJ) less sure. Its own record has more doubts.", "ωB97M-V": 1.41, "PBE0-D3(BJ)": 1.76, "r²SCAN-D4": 1.92, "B2GP-PLYP-D3(BJ)": 1.85, "CCSD(T)": 1.57}], "agreement": {"margin": 0.05, "all methods": {"on_each_member's_sign": {"agree": 2, "disagree": 1}, "on_each_pair's_order": {"agree": 3, "disagree": 0}}, "PBE0-D3(BJ) against ωB97M-V": {"on_each_member's_sign": {"agree": 2, "disagree": 1}, "on_each_pair's_order": {"agree": 3, "disagree": 0}, "mean_difference": 0.327, "mean_absolute_difference_as_percent_of_the_mean_size": 41.4, "mean_absolute_difference_in_changes_between_members_as_percent_of_their_mean_size": 9.7}, "r²SCAN-D4 against ωB97M-V": {"on_each_member's_sign": {"agree": 2, "disagree": 1}, "on_each_pair's_order": {"agree": 3, "disagree": 0}, "mean_difference": 0.547, "mean_absolute_difference_as_percent_of_the_mean_size": 69.2, "mean_absolute_difference_in_changes_between_members_as_percent_of_their_mean_size": 40.9}, "B2GP-PLYP-D3(BJ) against ωB97M-V": {"on_each_member's_sign": {"agree": 2, "disagree": 1}, "on_each_pair's_order": {"agree": 3, "disagree": 0}, "mean_difference": 0.407, "mean_absolute_difference_as_percent_of_the_mean_size": 51.5, "mean_absolute_difference_in_changes_between_members_as_percent_of_their_mean_size": 10.4}, "CCSD(T) against ωB97M-V": {"on_each_member's_sign": {"agree": 2, "disagree": 1}, "on_each_pair's_order": {"agree": 3, "disagree": 0}, "mean_difference": 0.24, "mean_absolute_difference_as_percent_of_the_mean_size": 30.4, "mean_absolute_difference_in_changes_between_members_as_percent_of_their_mean_size": 19.5}}}]}